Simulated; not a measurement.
{"formula": "HfNiP", "space_group": "P-6m2", "property": "optical response and colour of a metal", "method": {"name": "r²SCAN", "program": "dft", "known_error": "In our tests on 21 metals, its reflectance near 633 nm missed the measured one by 4 percentage points in the median, but by 19 to 28 in copper, TiN and AuAl₂, and in an earlier test by 38 in VN."}, "notes": ["The spectrum is that of independent particles, without local fields or spin–orbit coupling. The free electrons' damping isn't calculated, but taken as 0.1 eV. The transitions between bands are smeared by 0.1 eV, and their lifetimes, which would smooth peaks and dips, are left out.", "A reflectance is a flat surface's at normal incidence, and the colour is that of its mirror reflection in daylight. They and ε are means over polarisations. The film is free-standing and has that mean ε, and the sunlight is AM1.5G. The sphere is far smaller than the wavelength, and a value for a range is a mean over photon energy. The dip is the lowest clear local minimum from 390 to 750 nm, and its place is only rough.", "The lowest plasmon is taken as the first energy at which ε₁ rises through zero with an ε₂ under 2, or under 5 if that zero is sharp. The strongest peak of energy loss can lie far higher. Over 8 eV ε₁ often grazes zero, so the plasmon can be many eV wide, and another zero could have counted. Its energy hasn't been tested against measurement."], "values": {"unscreened_plasma_energy_of_free_electrons_eV": 4.65, "least_unscreened_plasma_energy_over_polarisations_eV": 4.57, "polarisation_of_plasmon_and_onset": "none, as they are those of the mean ε", "lowest_plasmon_eV": 20.6, "interband_onset_eV": null, "reflectance_percent": {"450 nm": 43, "550 nm": 39, "633 nm": 42, "650 nm": 45}, "permittivity_at_633_nm": {"ε1": 2.9, "ε2": 13}, "dip_in_reflectance": {"wavelength_nm": 580, "reflectance_percent": 39}, "interband_ε2": {"0.5 eV": 4.8, "0.75 eV": 5.2, "1 eV": 9.1, "1.25 eV": 13, "1.5 eV": 19, "2 eV": 12, "3 eV": 13, "5 eV": 12}, "colour_CIELAB": {"L*": 69, "a*": 3, "b*": -4, "C*": 4}, "sunlight_absorbed_by_an_opaque_piece_percent": 53, "daylight_through_a_10_nm_film_percent": 35, "width_of_hyperbolic_range_eV": 0.0, "absorption_of_a_small_sphere_in_water_um2_per_um3": {"400 to 700 nm": 13, "700 to 1350 nm": 6.2}, "mean_interband_ε2_from_800_to_2500_nm": 9.9}, "structure": {"cell": {"a": 3.723, "c": 3.583}, "sites": [["Hf", "1a", 0, 0, 0], ["Ni", "1d", "1/3", "2/3", 0.5], ["P", "1f", "2/3", "1/3", 0.5]], "relaxed_in": "r²SCAN", "starting_structure": "a calculated one from the Alexandria database"}, "ground_state": {"method": "r²SCAN", "program": "dft", "energy_above_hull_meV_per_atom": 0, "magnetic_order": "none"}, "notes_on_the_results": {"notes": ["The free electrons' plasma energy is 4.65 eV (4.6 across c and 4.8 along c). The mean ε₁ first rises through zero at 0.93 eV, but with an ε₂ of 10 that is too damped to count as a plasmon. The lowest zero that is sharp, or has little loss, is the plasmon at 20.60 eV.", "Up to 8 eV, the mean ε₂ of the transitions between bands has local peaks of 21 at 1.6 eV and 15 at 2.7 eV. It is already over 1 at 0.3 eV, the lowest energy that is looked at, so no onset is given. A clear window, in which it stays under 1 just above the plasmon, is looked for only where the plasmon lies under 5 eV.", "At 633 nm, depending on the polarisation, it reflects 40% across c and 46% along c, a contrast of 6 points.", "Between 0.5 and 5 eV, a small sphere of it in water absorbs with its most prominent peak at 0.92 eV, where its cross-section for each volume is 10 μm² per μm³ and ε is −4.2 + 5.8i for the polarisation that absorbs most. By 5 eV that cross-section has risen further, to 36. The sphere's plasmon needs ε₁ near −3.5 and a small ε₂.", "From 5.34 eV to 7.03 eV, ε₁ is negative for one polarisation and positive for another, and that is the widest of several such stretches. But to count as hyperbolic it has to be larger in size than ε₂ in both, and no such range is 0.05 eV wide. Within that stretch it comes nearest at 5.96 eV, where ε is −2.5 + 9.5i across c and 3.2 + 9.6i along c."]}, "run_times": {"this_property": ["r²SCAN single point with independent-particle optics (3 atoms, 12×12×12 k-mesh, 50 bands, k·p interpolation between the k-points): 27 s on 4 vCPUs (AMD EPYC)."]}}